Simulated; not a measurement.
{"formula": "TaFeRuAl", "space_group": "F-43m", "property": "electronic permittivity and Born charges", "method": {"name": "HSE06 perturbation theory, with the ions held, on the structure from r²SCAN", "program": "dft", "known_error": "In our tests of HSE06 on 19 crystals without moments, the electronic permittivity was typically 2% from the measured one, and at worst 35% too low."}, "notes": ["The indices and the reflectance, at normal incidence, hold well below the gap and above the vibrations, and the polarisability is by Clausius and Mossotti's relation.", "The structure's stability wasn't tested in HSE06.", "The values leave out spin–orbit coupling.", "The remaining notes are on the crystal's structure and ground state.", "r²SCAN puts the magnetic metals Cr, Fe and Co too low in energy beside many of their compounds, so one that has been made can seem unstable, most of all where that element is among its competing phases.", "In an intermetallic compound, boride, carbide or silicide of a transition metal, the gap in r²SCAN can be too wide as well as too narrow."], "caution": "Some of these results are doubtful; see the notes after them.", "structure": {"cell": {"a": 6.023}, "sites": [["Ta", "4a", 0, 0, 0], ["Fe", "4c", 0.25, 0.25, 0.25], ["Ru", "4d", 0.75, 0.75, 0.75], ["Al", "4b", 0.5, 0.5, 0.5]], "relaxed_in": "r²SCAN", "starting_structure": "a calculated one from the Open Quantum Materials Database"}, "values": {"electronic_permittivity": 19.8, "refractive_index": 4.45, "principal_refractive_indices": [4.453, 4.453, 4.453], "birefringence": 0.0, "reflectance_below_the_gap": 0.401, "electronic_polarisability_Å3_per_formula_unit": 11.2, "electronic_permittivity_tensor": [[19.8, 0, 0], [0, 19.8, 0], [0, 0, 19.8]], "born_charges_e": [{"site": "Ta", "mean": 6.89}, {"site": "Fe", "mean": -3.76}, {"site": "Ru", "mean": -6.02}, {"site": "Al", "mean": 2.88}]}, "ground_state": {"method": "r²SCAN", "program": "dft", "energy_above_hull_meV_per_atom": 31, "magnetic_order": "none"}, "notes_on_the_results": {"notes": ["Where the gap without exact exchange is narrow or closed, as it is here, HSE06's electronic permittivity can be far off."]}, "run_times": {"this_property": ["HSE06 single point (4 atoms, 5×5×5 k-mesh): 5 s on 16 vCPUs (Intel Xeon).", "HSE06 DFPT permittivity and Born charges with their ground state (4 atoms, 5×5×5 k-mesh, 6×6×6 k-mesh for the field's response in a reduced basis, 10×10×10 k-mesh for the sum of the electric susceptibility, 3×3×3 k-mesh for the exact exchange in that response): 64 s on 16 vCPUs (Intel Xeon).", "Together these used 18 vCPU-minutes."]}}